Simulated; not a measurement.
{"formula": "AgAu2O4", "space_group": "I4_1/a", "property": "Mössbauer parameters", "of": {"nucleus": "197Au"}, "method": {"name": "r²SCAN", "program": "dft", "known_error": "Those of linear gold(I) were 11 to 38% too small, and those of square-planar gold(III) up to 1.9 mm/s off, most of all where the measured one is near zero. These runs use the DFT code's usual PAW data, as the ground state did."}, "notes": ["The hyperfine field rests on the calculated magnetic order, leaves out its orbital and dipolar parts, which can be as large, and isn't given as a value. It has hardly been tested at this nucleus, and may be several times off.", "Spin–orbit coupling is left out, which can move the gradients at and beside Au. In our tests it moved some heavy elements' by next to nothing, and Bi's in Bi₂Se₃ by over half.", "The gradients are those of the magnetic state, whose order, uneven filling of the orbitals or slight distortion can give a site a gradient or an asymmetry that the structure's symmetry forbids.", "The remaining notes are on the crystal's structure and ground state.", "r²SCAN can choose the wrong magnetic order, or give one to a crystal that really has none."], "caution": "The crystal's structure or ground state is in some doubt; see the notes after the results.", "values": {"sites": {"Au": {"isomer_shift_mm_per_s": null, "quadrupole_splitting_mm_per_s": 1.22, "Vzz_1e21_V_per_m2": 11.1, "asymmetry": 0.46, "Vzz_axis": "at 72° to its shortest bond (to O)", "contact_hyperfine_field_T": null}}}, "structure": {"origin_choice": 2, "cell": {"a": 5.854, "c": 10.6}, "sites": [["Ag", "4a", 0, 0.25, 0.125], ["Au", "8d", 0, 0, 0.5], ["O", "16f", 0.1891, 0.0405, 0.344]], "relaxed_in": "r²SCAN", "starting_structure": "a calculated one from the Open Quantum Materials Database"}, "ground_state": {"method": "r²SCAN", "program": "dft", "energy_above_hull_meV_per_atom": 0, "magnetic_order": "ferromagnetic"}, "notes_on_the_results": {"notes": ["The parameters are for atoms at rest. Velocities are for the γ ray of 77.3 keV. The splitting has the sign of eQVzz, for the ground level's tabulated quadrupole moment Q of +547 mb (Stone, IAEA, INDC(NDS)-0833, 2021).", "At Au the isomer shift comes out as +1.44 mm/s.", "At Au the calculation gives a contact hyperfine field of −11.8 T, counted as positive along the crystal's net spin moment.", "By Löwdin's projections in the DFT code, Au's d orbitals hold 8.99 electrons, and dxy + dx²−y² − (dxz + dyz)/2 − dz² is −0.52, with z along the axis of Vzz. These counts move charge from anions to cations, so they compare only between sites with like neighbours, and to about 0.03 electron. A positive imbalance makes Vzz more positive, but uneven p orbitals, which aren't counted, often outweigh it.", "The isomer shift is against a source in Pt, from the density at the nucleus by a straight line that is fitted to the measured shifts of 12 sites. It misses those by nearly a fifth of their range, so the shift isn't given as a value.", "The remaining notes are on the crystal's structure and ground state.", "Without a U, the gap in r²SCAN of a compound with moments on an open d shell can be several times too narrow."]}, "run_times": {"this_property": ["r²SCAN single point with electric field gradients (14 atoms, 256 k-points, spin-polarised): 53 s on 4 vCPUs (Intel Xeon).", "r²SCAN single point (14 atoms, 256 k-points, spin-polarised): 18 s on 16 vCPUs (AMD EPYC).", "Together these used 8.3 vCPU-minutes."]}}